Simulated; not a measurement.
{"formula": "NaICl3", "space_group": "C2/m", "property": "band gap", "method": {"name": "HSE06, without phonons or spin–orbit coupling, but for the values that name the coupling", "program": "dft", "known_error": "In our tests on 150 semiconductors to which it gave 1 to 4 eV, HSE06 missed the measured gap by 0.3 eV on average, and was up to about 1 eV too narrow in ionic ones."}, "notes": ["HSE06's band edges were sought on its k-mesh, at points where the ground state's bands lie at or near their edges, and where its own levels pointed to a narrower gap. So a place that symmetry doesn't fix is usually taken from those bands, and is only rough.", "The change that spin–orbit coupling makes to the gap is from HSE06 made self-consistent with it.", "In our tests on 16 gaps under 4 eV, HSE06 with the coupling was 0.2 eV narrower than measured on average, and it can be 1 eV narrower in an ionic crystal.", "Coordinates of k are in the reciprocal axes of the conventional cell."], "caution": "The crystal's structure or ground state is in some doubt; see the notes after the results.", "structure": {"cell": {"a": 7.427, "b": 8.273, "c": 8.562, "beta": 92.32}, "sites": [["Na", "4g", 0, 0.2334, 0], ["I", "4i", 0.4087, 0, 0.654], ["Cl", "4i", 0.2613, 0, 0.9681], ["Cl", "8j", 0.0948, 0.1989, 0.3228]], "relaxed_in": "r²SCAN+rVV10", "starting_structure": "a calculated one from the Alexandria database"}, "values": {"band_gap_eV": 1.91, "gap_type": "indirect", "valence_top_at": "near k = (0, 0.49, 0.5)", "conduction_bottom_at": "Γ", "least_direct_gap_eV": 2.05, "least_direct_gap_at": "near k = (0.72, 0, 0.39)", "band_gap_with_spin_orbit_eV": 1.83, "least_direct_gap_with_spin_orbit_eV": 1.96}, "ground_state": {"method": "r²SCAN+rVV10", "program": "dft", "energy_above_hull_meV_per_atom": 36, "band_gap_eV": 1.38, "band_gap_with_spin_orbit_eV": 1.35, "magnetic_order": "none"}, "notes_on_the_results": {"notes": ["The remaining notes are on the crystal's structure and ground state.", "The crystal's relaxation moved far from the starting structure.", "The crystal's relaxation began in space group P-1 with 10 atoms in the primitive cell, and ended within 0.03 Å of the higher symmetry of space group C2/m."]}, "run_times": {"this_property": ["HSE06 single point with band energies, 2 runs (10 atoms): 9 s (18 k-points, bands at 3 k-points) and 21 s (60 k-points, bands at 13 k-points) on 16 vCPUs (Intel Xeon).", "HSE06+SOC single point with band energies (10 atoms, 18 k-points, bands at 3 k-points): 91 s on 16 vCPUs (Intel Xeon).", "Together these used 32 vCPU-minutes."]}}